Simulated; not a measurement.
{"formula": "Na2SeS", "space_group": "P-6m2", "property": "electric field gradients and quadrupole couplings", "method": {"name": "r²SCAN", "program": "dft", "known_error": "In our tests on 74 crystals, 83 quadrupole couplings of various elements lay typically 10% from the measured ones, and within 25% four times in five, though small ones can be far off."}, "notes": ["The gradients are for atoms at rest. Vzz is the tensor's principal value of largest size. A coupling is the size of eQVzz/h, for the isotope's tabulated quadrupole moment Q (Stone, IAEA, INDC(NDS)-0833, 2021). A site's number counts its element's sites in the structure's order.", "The remaining notes are on the crystal's structure and ground state.", "The gap in r²SCAN is typically 20 to 30% too narrow, by our tests."], "values": {"sites": {"Na1": {"Vzz_1e21_V_per_m2": 0.043, "asymmetry": 0.0, "Vzz_axis": "along c", "isotope": "23Na", "quadrupole_coupling_size_MHz": 0.108, "highest_NQR_line_MHz": 0.054}, "Na2": {"Vzz_1e21_V_per_m2": -0.026, "asymmetry": 0.0, "Vzz_axis": "along c", "isotope": "23Na", "quadrupole_coupling_size_MHz": 0.066, "highest_NQR_line_MHz": 0.033}, "Na3": {"Vzz_1e21_V_per_m2": 0.2, "asymmetry": 0.0, "Vzz_axis": "along c", "isotope": "23Na", "quadrupole_coupling_size_MHz": 0.503, "highest_NQR_line_MHz": 0.251}, "Se": {"Vzz_1e21_V_per_m2": 62.9, "asymmetry": 0.0}, "S": {"Vzz_1e21_V_per_m2": 27.8, "asymmetry": 0.0, "isotope": "33S", "quadrupole_coupling_size_MHz": 46.7, "highest_NQR_line_MHz": 23.4}}}, "structure": {"cell": {"a": 4.559, "c": 10.501}, "sites": [["Na", "1a", 0, 0, 0], ["Na", "1d", "1/3", "2/3", 0.5], ["Na", "2i", "2/3", "1/3", 0.2418], ["Se", "2g", 0, 0, 0.3837], ["S", "2h", "1/3", "2/3", 0.1028]], "relaxed_in": "r²SCAN", "starting_structure": "a calculated one from the Open Quantum Materials Database"}, "ground_state": {"method": "r²SCAN", "program": "dft", "energy_above_hull_meV_per_atom": 6, "magnetic_order": "none"}, "run_times": {"this_property": ["r²SCAN single point with electric field gradients (8 atoms, 256 k-points): 11 s on 4 vCPUs (Intel Xeon)."]}}